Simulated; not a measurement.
{"formula": "BaCu6Al12", "space_group": "R-3m", "property": "electric field gradients and quadrupole couplings", "method": {"name": "r²SCAN", "program": "dft", "known_error": "In our tests on 74 crystals, 83 quadrupole couplings of various elements lay typically 10% from the measured ones, and within 25% four times in five, though small ones can be far off."}, "notes": ["The gradients are for atoms at rest. Vzz is the tensor's principal value of largest size. A coupling is the size of eQVzz/h, for the isotope's tabulated quadrupole moment Q (Stone, IAEA, INDC(NDS)-0833, 2021). A site's number counts its element's sites in the structure's order."], "caution": "Some of these results are doubtful; see the notes after them.", "values": {"sites": {"Ba": {"Vzz_1e21_V_per_m2": -5.07, "asymmetry": 0.0, "isotope": "137Ba", "quadrupole_coupling_size_MHz": 28.9, "highest_NQR_line_MHz": 14.5}, "Cu": {"Vzz_1e21_V_per_m2": 1.12, "asymmetry": 0.15, "Vzz_axis": "at 53° to its shortest bond (to Al)", "isotope": "63Cu", "quadrupole_coupling_size_MHz": 5.95, "highest_NQR_line_MHz": 2.99}, "Al1": {"Vzz_1e21_V_per_m2": 2.29, "asymmetry": 0.41, "isotope": "27Al", "quadrupole_coupling_size_MHz": 8.13, "highest_NQR_line_MHz": 2.37}, "Al2": {"Vzz_1e21_V_per_m2": -2.58, "asymmetry": 0.61, "isotope": "27Al", "quadrupole_coupling_size_MHz": 9.13, "highest_NQR_line_MHz": 2.58}}}, "structure": {"cell": {"a": 11.777, "c": 8.162}, "sites": [["Ba", "3a", 0, 0, 0], ["Cu", "18h", 0.1336, 0.8664, 0.6736], ["Al", "18g", 0.3363, 0, 0.5], ["Al", "18h", 0.0896, 0.9104, 0.3677]], "relaxed_in": "r²SCAN", "starting_structure": "a calculated one from the Alexandria database"}, "ground_state": {"method": "r²SCAN", "program": "dft", "energy_above_hull_meV_per_atom": 86, "magnetic_order": "none"}, "notes_on_the_results": {"notes": ["By Löwdin's projections, Cu's d orbitals hold 9.69 electrons, and dxy + dx²−y² − (dxz + dyz)/2 − dz² is 0.00, with z along the axis of Vzz. These counts move charge from anions to cations, so they compare only between sites with like neighbours, and to about 0.03 electron. A positive imbalance makes Vzz more positive, but uneven p orbitals, which aren't counted, often outweigh it.", "At Ba, Al1 and Al2, a coarser mesh of k-points may change the gradient by up to a quarter, or by 0.04 × 10²¹ V/m² where it is small.", "The remaining notes are on the crystal's structure and ground state.", "The crystal's relaxation moved far from the starting structure."]}, "run_times": {"this_property": ["r²SCAN single point with electric field gradients, 2 runs (19 atoms): 8 s (7×7×7 k-mesh) and 10 s (9×9×9 k-mesh) on 16 vCPUs (AMD EPYC).", "r²SCAN single point (19 atoms, 7×7×7 k-mesh): 10 s on 16 vCPUs (AMD EPYC).", "Together these used 7.5 vCPU-minutes."]}}